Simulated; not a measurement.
{"step": "IrF3* → IrF2* + F*", "face": "Ir(100)", "about": "Part of a network of reactions for the thermal atomic layer deposition of Ir on itself. The slab was cut from the crystal at rev-vdW-DF2's lattice (a = 3.859 Å), and is 7.7 Å thick, with its lowest 60% of atoms held. In rev-vdW-DF2 its surface energy is 22% above that of the lowest face that was tried, (111). In rev-vdW-DF2's tests of this slab with Cl, CO and an adatom, a finer k-mesh than the energies' moved an energy of adsorption by up to 0.009 eV (0.5%), a wider cell (where the site was the same) by 0.02 eV (0.9%), and more held layers by 0.06 eV (3.3%), where the percentages are of those energies' mean size. This face is as it was cut. A real clean Ir(100) takes on a denser, nearly hexagonal top layer, which many adsorbates undo, and which wasn't calculated.", "method": "Plane-wave PAW DFT in our DFT code. rev-vdW-DF2 made the structures and vibrations, from starts that learned potentials proposed, and r²SCAN+rVV10, optB88-vdW and RPBE are single points on those structures. optB88-vdW is close kin to rev-vdW-DF2, so their agreement shows little, and RPBE has no dispersion, so it binds large fragments too weakly. A star marks what is adsorbed. Each fragment is alone in its cell on a clean face, where a film that grows is crowded and rough. Energies are electronic, with no zero-point energy unless they say so. The slab is Ir80, with its lowest 48 atoms held, in a cell of 1.19 nm² by 25 Å, with a dipole correction. Its k-mesh is 2×2 shifted for structures and 3×3 shifted for energies, which are extrapolated from a Gaussian smearing of 0.2 eV. Each energy had a search for lower electronic states. rev-vdW-DF2's also tested for a magnet, and the other methods have spin only where it found one. Wavenumbers are with the slab held still, so by the reduced mass the stretch of a bond to one of its atoms is too low, by up to about half where that atom is much the lighter. Reactants and products are each at their lowest found, and apart, from runs that aren't among those timed here. Atoms count as bonded within 1.22 times the sum of their covalent radii plus 0.1 Å, and hollows of different stacking aren't told apart.", "search": "The learned potential PET-MAD began 18 scans and 40 guesses with the bonds half made, and refined the lowest, which it also tried at 24 other places. Another learned potential climbed from 32 copies of the lowest tops. DFT tried 3 of the lowest paths, and a lower one may exist. Moves between sites and conformers are taken to be faster than the step. One calculator jumped between all these structures, which is the likely cause of any warning on its trajectory's energy.", "known_errors": ["Against 15 barriers of small molecules on Ru, Rh, Ir and NiAl, derived from measurements (three are those of functionals that match molecular beams, one of them RPBE), the mean absolute error was 0.41 eV (46% of the mean size) in rev-vdW-DF2, 0.50 (55%) in r²SCAN+rVV10, 0.35 (39%) in optB88-vdW and 0.16 (18%) in RPBE. On average rev-vdW-DF2 put the 7 from the gas 0.56 eV (77%) too low, the 5 splittings on the surface 0.29 eV (31%) too low and the 3 recombinations 0.28 eV (22%) too high. In rev-vdW-DF2, 29 differences between them of over 0.2 eV (0.87 on average) were 58% off, and 86% had the right sign. So rev-vdW-DF2 missed our pass mark (0.2 eV and 25%, with differences under 50% off and 85% right in sign). RPBE met it. Trends between faces are barely tested. No measured case had a halogen, a precursor or a large ligand, or was on Mo or a silicide.", "In all 26 whole reactions that were checked against tabulated enthalpies (of metal halides, carbonyls and RuO₄), all four methods put the way from the gaseous precursor to the film too far uphill, by a mean 1.6 to 1.9 eV a molecule (47% to 57% of the mean size). Their spread doesn't show this error, and how it's shared among the steps is unknown.", "A random 162 steps were searched again on PET-MAD alone, about three times as hard and from another seed. In rev-vdW-DF2 its top was over 0.1 eV lower (about 14% of a typical barrier) in 24, and that much higher in 11. Only 10 of the lower ones were converged saddles that lead to the products, and those were at most 0.5 eV lower.", "As a test of the program alone, VASP made r²SCAN+rVV10 single points on the same structures for 1099 steps of smaller fragments without spin. Its barriers differed from our DFT code's by a mean 0.004 eV (0.6% of their mean size), and by at most 0.03."], "outcome": "The top is a saddle that was converged on DFT's forces, with a negative curvature along its mode. DFT relaxations from its two sides gave the structures before and after it. Those could stop at 0.05 eV/Å, so either may be a shelf and no true minimum.", "top_above_the_reactants_eV": {"r²SCAN+rVV10": 0.48, "RPBE": 0.35}, "reaction_energy_eV": {"rev-vdW-DF2": -0.53, "r²SCAN+rVV10": -0.45, "optB88-vdW": -0.54, "RPBE": -0.62, "range": "0.17 eV, 32% of their mean size (0.09 eV without RPBE)", "signs": "agree"}, "rates": {"about": "By transition-state theory, at kT/h over the highest in free energy of the top and the two sides, with no tunnelling, diffusion or count of equivalent paths. Where two fragments meet, a constant is per site, and is to be multiplied by both coverages. The adsorbate's atoms vibrate harmonically on a rigid slab, with imaginary modes and those under 50 cm⁻¹ raised to that, which understates the entropy of what is loosely bound.", "°C": [200, 300, 400], "forward": {"rev-vdW-DF2_zero_point_change_to_the_top_eV": -0.04, "rev-vdW-DF2_prefactor_over_the_top_at_300_°C_per_s": "2.2e+13", "log10_rate_constant_per_s": {"rev-vdW-DF2": [9.7, 10.4, 10.8], "r²SCAN+rVV10": [8.6, 9.5, 10.1], "optB88-vdW": [9.7, 10.4, 10.9], "RPBE": [10.0, 10.6, 11.1], "range": [1.4, 1.1, 1.0], "range_without_RPBE": [1.1, 0.9, 0.8]}}, "backward": {"rev-vdW-DF2_zero_point_change_to_the_top_eV": -0.02, "rev-vdW-DF2_prefactor_over_the_top_at_300_°C_per_s": "5.2e+12", "log10_rate_constant_per_s": {"rev-vdW-DF2": [3.2, 4.9, 6.1], "r²SCAN+rVV10": [3.0, 4.7, 5.9], "optB88-vdW": [3.2, 4.8, 6.0], "RPBE": [2.5, 4.3, 5.6], "range": [0.7, 0.6, 0.5], "range_without_RPBE": [0.2, 0.2, 0.2]}}}, "in_rev-vdW-DF2": {"apart": {"IrF3*": "Ir to 4 Ir; F to 1 Ir (×2)", "IrF2*": "Ir to 4 Ir", "F*": "F to 2 Ir"}, "along_the_path": {"before": {"parting_Ir1–F4_Å": 2.02, "bonded": "Ir to 4 Ir; F to 1 Ir (×2)"}, "top": {"eV_against_the_top_on_the_structures_mesh": 0.0, "parting_Ir1–F4_Å": 2.45, "bonded": "Ir to 4 Ir; F to 1 Ir (×2)"}, "after": {"eV_against_the_top_on_the_structures_mesh": -1.07, "parting_Ir1–F4_Å": 3.24, "bonded": "Ir to 4 Ir; F to 2 Ir (×2)"}}, "at_the_top": {"bonds_to_the_slab_Å": {"Ir1–Ir(s)": [2.56, 2.59, 2.59, 2.59], "F3–Ir(s)": [2.13], "F4–Ir(s)": [2.03]}, "own_bonds_Å": {"Ir1–F2": 1.87, "Ir1–F3": 2.16}, "bader_charge_e": -0.85, "bader_charges_e": {"Ir1": 0.76, "F2": -0.5, "F3": -0.55, "F4": -0.56}, "work_function_eV": {"clean": 5.81, "with_it": 6.42}, "d_band_centre_of_the_bonded_atoms_when_clean_eV": -2.02, "largest_move_of_a_slab_atom_Å": 0.13, "wavenumbers_cm-1": "180i 40 64 75 92 112 127 154 217 368 432 610", "structure_Å": "Ir1 0.00 0.00 1.76; F2 0.01 -0.23 3.62; F3 -1.44 1.54 2.22; F4 1.86 -1.56 2.09; Ir(s) -1.38 1.42 0.10; Ir(s) -1.34 -1.38 0.07; Ir(s) 1.40 1.37 0.07; Ir(s) 1.43 -1.40 0.12"}}, "notes": ["Past the top further bonds part, to give IrF* + 2 F*, so the path doesn't end at the equation's products, and any backward rate follows only from detailed balance."], "run_times": ["a search for a fragment's poses with the learned potential PET-MAD (84 atoms): 770 s on 16 vCPUs (AMD EPYC).", "a search for a step's saddles with the learned potential PET-MAD (84 atoms): 1,361 s on 16 vCPUs (Intel Xeon).", "rev-vdW-DF2 search for a saddle and its ends in our DFT code, with the learned potential PET-MAD choosing the steps, 2 runs (84 atoms): 640 to 1,455 s each on 16 vCPUs (AMD EPYC).", "rev-vdW-DF2 relaxation of a slab in our DFT code (80 atoms): 58 s on 16 vCPUs (Intel Xeon).", "rev-vdW-DF2 single point on a slab in our DFT code, with a search for lower electronic states, 3 runs (80 to 84 atoms): 29 to 641 s each on 16 vCPUs (AMD EPYC).", "r²SCAN+rVV10 single point on a slab in our DFT code, with a search for lower electronic states, 2 runs (80 to 84 atoms): 193 to 428 s each on 16 vCPUs (AMD EPYC, Intel Xeon).", "optB88-vdW single point on a slab in our DFT code, with a search for lower electronic states, 2 runs (80 to 84 atoms): 49 to 132 s each on 16 vCPUs (AMD EPYC, Intel Xeon).", "RPBE single point on a slab in our DFT code, with a search for lower electronic states, 2 runs (80 to 84 atoms): 56 to 171 s each on 16 vCPUs (AMD EPYC, Intel Xeon).", "searches for saddles and their ends with a learned potential, and not DFT (84 atoms): 14 s on one shared H100.", "rev-vdW-DF2 force constants of an adsorbate by finite differences in our DFT code (84 atoms): 861 s on 16 vCPUs (Intel Xeon)."]}